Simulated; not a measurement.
{"formula": "BaSrGa2Si2", "space_group": "P6_3/mmc", "property": "orbital make-up of the electronic states", "method": {"name": "r²SCAN, with Löwdin's projections of the states", "program": "our DFT code", "known_error": "In our tests on 61 crystals, our DFT code and VASP agreed within 0.05 eV on a centre and 1 point on a share nine times in ten, but another choice of orbitals often changes a share by 10 to 60% of itself, and typically moves a centre by 0.1 eV, or by 0.3 for an early metal's d and 0.7 for a metal's p."}, "notes": ["Our DFT code projects the states on free atoms' orbitals, made orthogonal by Löwdin's method, and our own script averages over energy, so counts and shares are approximate.", "A shell's centre is the mean energy of the middle 80% of its filled states, over all its element's atoms, and its marks are the means around their 10% and 90% points. Its count includes its share of the bonds, so a formally empty shell has one too.", "Energies are from the Fermi level, and states are counted down to −17 eV. A shell may have gaps between its marks, so its centre is a mean and needn't be a level. Weight in a distant band can pull a mark far out, and the centre too.", "Densities of states are of both spins, and are converged to about 5%, except beside narrow peaks and in dips. Those at the Fermi level are averaged over about 0.1 eV, so beside a steep edge they take in its tail.", "The rest of the states lies in shells that aren't named, such as most elements' outer s, or in no orbital, as between the atoms. Most metals' empty p shells aren't projected on, so their neighbours' counts and shares take in part of that weight.", "The empty d shells of Ba and Sr are projected on for the shares, and not for the counts.", "The d shells of Ba and Sr are wide enough to take in part of the neighbours' states, so their weight at the Fermi level can be too high.", "These states are calculated without spin–orbit coupling, which would split Ba 5p."], "values": {"filled_shells": {"Ba 5p": {"electrons_per_atom": 6.0, "centre_eV": -13.84, "lower_mark_eV": -14.1, "upper_mark_eV": -13.0}, "Ga 4s": {"electrons_per_atom": 1.1, "centre_eV": -7.53, "lower_mark_eV": -10.0, "upper_mark_eV": -4.1}, "Ga 4p": {"electrons_per_atom": 2.7, "centre_eV": -3.22, "lower_mark_eV": -8.6, "upper_mark_eV": -0.5}, "Si 3p": {"electrons_per_atom": 3.3, "centre_eV": -3.05, "lower_mark_eV": -7.1, "upper_mark_eV": -1.3}}, "states_at_the_fermi_level_per_eV_per_atom": 0.37, "mean_states_per_eV_per_atom_in_ranges_from_the_fermi_level": {"−1.5 to 0 eV": 0.28, "−0.3 to 0 eV": 0.39, "0 to 0.3 eV": 0.38, "0 to 1.5 eV": 0.42}, "shares_at_the_fermi_level_percent": {"Ba 5d": 31, "Ga 4p": 24, "Sr 4d": 23, "Si 3p": 14, "Ga 4s": 2, "the rest": 6}, "states_at_the_fermi_level_per_eV_per_atom_of_its_element": {"Ba 5d": 0.69, "Sr 4d": 0.5, "Ga 4s": 0.02, "Ga 4p": 0.26, "Si 3p": 0.16}}, "structure": {"cell": {"a": 4.202, "c": 19.836}, "sites": [["Ba", "2a", 0, 0, 0], ["Sr", "2b", 0, 0, 0.25], ["Ga", "4f", "1/3", "2/3", 0.1325], ["Si", "4f", "1/3", "2/3", 0.6287]], "relaxed_in": "r²SCAN", "starting_structure": "a calculated one from the Open Quantum Materials Database"}, "ground_state": {"method": "r²SCAN", "program": "our DFT code", "energy_above_hull_meV_per_atom": 1, "magnetic_order": "none"}, "notes_on_the_results": {"notes": ["Within 1.5 eV of the Fermi level the density of states, per eV and atom and averaged over about 0.1 eV, is highest (0.58) at +1.45 eV. Within 1.5 eV of the Fermi level it is lowest (0.10) at −1.10 eV."]}, "run_times": {"this_property": ["Our DFT code, r²SCAN single point with density of states, 2 runs (12 atoms, 300 k-points, 1,296-point k-mesh for the density of states): 19 to 22 s each on 16 vCPUs (AMD EPYC).", "Of these, the runs added for the analysis of the shells (methods run: r²SCAN) used 5.9 vCPU-minutes.", "Of these, the runs added for the analysis of the Fermi level (methods run: r²SCAN) used 5.1 vCPU-minutes.", "A calculation may also rest on runs that weren't added for it."]}}